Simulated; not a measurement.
{"formula": "KSrAsCl6", "space_group": "P312", "property": "electric field gradients and quadrupole couplings", "method": {"name": "r²SCAN+rVV10", "program": "dft", "known_error": "In our tests on 74 crystals, 83 quadrupole couplings of various elements lay typically 10% from the measured ones, and within 25% four times in five, though small ones can be far off."}, "notes": ["The gradients are for atoms at rest. Vzz is the tensor's principal value of largest size. A coupling is the size of eQVzz/h, for the isotope's tabulated quadrupole moment Q (Stone, IAEA, INDC(NDS)-0833, 2021).", "The remaining notes are on the crystal's structure and ground state.", "The gap of a halide in r²SCAN+rVV10 is typically 25 to 35% too narrow, by our tests."], "structure": {"cell": {"a": 7.049, "c": 6.383}, "sites": [["K", "1a", 0, 0, 0], ["Sr", "1d", "1/3", "2/3", 0.5], ["As", "1f", "2/3", "1/3", 0.5], ["Cl", "6l", 0.3834, 0.0393, 0.7298]], "relaxed_in": "r²SCAN+rVV10", "starting_structure": "a calculated one from the Alexandria database"}, "values": {"sites": {"K": {"Vzz_1e21_V_per_m2": -0.031, "asymmetry": 0.0, "isotope": "39K", "quadrupole_coupling_size_MHz": 0.046, "highest_NQR_line_MHz": 0.023}, "Sr": {"Vzz_1e21_V_per_m2": 3.67, "asymmetry": 0.0, "isotope": "87Sr", "quadrupole_coupling_size_MHz": 27.1, "highest_NQR_line_MHz": 4.51}, "As": {"Vzz_1e21_V_per_m2": 0.031, "asymmetry": 0.0, "isotope": "75As", "quadrupole_coupling_size_MHz": 0.234, "highest_NQR_line_MHz": 0.117}, "Cl": {"Vzz_1e21_V_per_m2": 13.2, "asymmetry": 0.27, "Vzz_axis": "towards a neighbouring As", "isotope": "35Cl", "quadrupole_coupling_size_MHz": 26.1, "highest_NQR_line_MHz": 13.2}}}, "ground_state": {"method": "r²SCAN+rVV10", "program": "dft", "energy_above_hull_meV_per_atom": 85, "magnetic_order": "none"}, "notes_on_the_results": {"notes": ["By Löwdin's projections, Cl's p orbital along the axis of Vzz holds 1.65 electrons, and the two across it 1.90 each on average. These counts move charge from anions to cations, so they compare only between sites with like neighbours, and to about 0.03 electron. In our tests such counts followed large changes of a gradient, but not always those of about 10%."]}, "run_times": {"this_property": ["r²SCAN+rVV10 single point with electric field gradients (9 atoms, 150 k-points): 20 s on 4 vCPUs (Intel Xeon).", "r²SCAN+rVV10 single point (9 atoms, 150 k-points): 31 s on 4 vCPUs (Intel Xeon).", "Together these used 3.4 vCPU-minutes."]}}